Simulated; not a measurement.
{"formula": "CaSbAsO6", "space_group": "P-31c", "property": "elastic stiffness", "method": {"name": "r²SCAN, from the stresses under strains of about 1% with the atoms relaxed, at 0 K", "program": "dft", "known_error": "In our tests of r²SCAN on semiconductors and insulators without moments, the bulk modulus was typically 6% from the measured one (167 crystals), and the shear modulus 4%, mostly too high (57)."}, "notes": ["The constants are the independent ones, in Voigt's notation, with x along a and y in the plane of a and b.", "The first three moduli are a polycrystal's, as Hill's means of Reuss's and Voigt's bounds, and they give the sound speeds and the Debye temperature. The hydrostatic bulk modulus is a single crystal's, in the limit of zero pressure. The minimum conductivity is Cahill's estimate of what vibrations alone would carry in the same solid fully disordered, at high temperature, and isn't the crystal's.", "An elastically stable crystal can still have unstable vibrations.", "The values leave out spin–orbit coupling.", "The remaining notes are on the crystal's structure and ground state.", "The gap in r²SCAN is typically 20 to 30% too narrow, by our tests."], "values": {"bulk_modulus_GPa": 120, "shear_modulus_GPa": 63.8, "young_modulus_GPa": 163, "poisson_ratio": 0.27, "elastically_stable": true, "elastic_constants_GPa": {"C11": 292, "C12": 126, "C13": 58.4, "C33": 131, "C44": 50.8, "C15": 16.5}, "density_g_per_cm3": 4.94, "hydrostatic_bulk_modulus_GPa": 107, "bulk_modulus_bounds_GPa": [107, 133], "shear_modulus_bounds_GPa": [59.2, 68.5], "universal_anisotropy_index": 1.0, "bulk_over_shear_modulus": 1.89, "young_moduli_along_x_y_z_GPa": [219, 219, 114], "linear_compressibilities_along_x_y_z_per_TPa": [1.51, 1.51, 6.3], "longitudinal_sound_speed_km_per_s": 6.45, "transverse_sound_speed_km_per_s": 3.59, "mean_sound_speed_km_per_s": 4.0, "debye_temperature_K": 514, "minimum_lattice_thermal_conductivity_W_per_m_K": 1.4}, "structure": {"cell": {"a": 5.058, "c": 10.092}, "sites": [["Ca", "2b", 0, 0, 0], ["Sb", "2c", "1/3", "2/3", 0.25], ["As", "2d", "2/3", "1/3", 0.25], ["O", "12i", 0.021, 0.3829, 0.6453]], "relaxed_in": "r²SCAN", "starting_structure": "a calculated one from the Alexandria database"}, "ground_state": {"method": "r²SCAN", "program": "dft", "energy_above_hull_meV_per_atom": 15, "magnetic_order": "none"}, "run_times": {"this_property": ["r²SCAN relaxation in a fixed cell for the elastic constants, 5 runs (18 atoms, 108 k-points): from 6 s (1 step) to 19 s (5 steps) on 16 vCPUs (AMD EPYC), summing to 69 s."]}}